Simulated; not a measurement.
{"formula": "Bi2O3", "space_group": "P2_1/c", "property": "Seebeck coefficient against doping and temperature", "of": {"carriers": "holes"}, "method": {"name": "Boltzmann equation at a constant relaxation time, on HSE06's bands with spin–orbit coupling, as our own script fitted them to its levels and r²SCAN's", "program": "The DFT code and BoltzTraP2 26.3.1", "known_error": "In our only tests with gaps over 1 eV in r²SCAN, on three oxides and TiCoSb, whose gaps reach 2.2 eV, it fell short of all 14 measured coefficients, typically by a third. Our checks add no k-points between the lines that a note describes, so a value can occasionally be off by several times what they show, above all where many bands cross near an edge, as in a supercell."}, "notes": ["Each mass is that of one parabolic band with as many holes and the same conductivity or Seebeck coefficient.", "The values without an axis are for grains of all orientations side by side. In so low a symmetry the axes are the conductivity's principal ones, which are found anew at each doping and temperature.", "While one sign of carrier conducts, the coefficient depends on how the relaxation time changes with energy, and not on its length. The second set of values has scattering in proportion to the density of states, which in doped crystals missed measurements by more, nearly always falling short, and sometimes had the wrong sign.", "Doping only moves the Fermi level in the static crystal's bands, which is crude at 10²¹ per cm³. Phonon drag and polarons are left out, and whether the crystal can be so doped or so heated isn't calculated.", "The remaining notes are on the crystal's structure and ground state.", "With spin–orbit coupling a gap in r²SCAN is usually too narrow, so it needn't be nearer the real one than the gap without."], "caution": "Some of these results are doubtful; see the notes after them.", "values": {"net_doping_per_cm3": [1e+18, 1e+19, 1e+20, 1e+21], "seebeck_coefficient_microvolt_per_K": {"300 K": [580, 382, 193, 66], "600 K": [684, 486, 292, 129], "900 K": [749, 551, 355, 174]}, "seebeck_coefficient_with_scattering_by_density_of_states_microvolt_per_K": {"300 K": [530, 332, 143, 0], "600 K": [613, 414, 219, 45], "900 K": [672, 473, 276, 93]}, "seebeck_coefficient_by_axis_microvolt_per_K": {"best conducting": {"300 K": [583, 386, 198, 68], "600 K": [688, 490, 296, 132], "900 K": [752, 554, 357, 175]}, "second": {"300 K": [574, 377, 186, 64], "600 K": [679, 482, 288, 130], "900 K": [752, 554, 358, 181]}, "third": {"300 K": [579, 382, 193, 66], "600 K": [679, 481, 286, 120], "900 K": [740, 542, 345, 163]}}, "conductivity_over_relaxation_time_1e18_per_ohm_m_s": {"300 K": [0.021, 0.21, 2.0, 14], "600 K": [0.016, 0.16, 1.5, 12], "900 K": [0.012, 0.12, 1.1, 9.4]}, "conductivity_over_relaxation_time_by_axis_1e18_per_ohm_m_s": {"best conducting": {"300 K": [0.03, 0.3, 2.9, 22], "600 K": [0.023, 0.23, 2.3, 18], "900 K": [0.017, 0.17, 1.7, 14]}, "second": {"300 K": [0.018, 0.18, 1.7, 11], "600 K": [0.013, 0.13, 1.3, 9.4], "900 K": [0.0095, 0.095, 0.93, 7.7]}, "third": {"300 K": [0.015, 0.15, 1.4, 10], "600 K": [0.011, 0.11, 1.1, 8.0], "900 K": [0.0078, 0.077, 0.76, 6.1]}}, "fermi_level_below_the_valence_band_top_eV": {"300 K": [-0.11, -0.05, 0.02, 0.14], "600 K": [-0.29, -0.17, -0.04, 0.11], "900 K": [-0.5, -0.32, -0.14, 0.06]}, "conductivity_mass_in_electron_masses": {"300 K": [1.3, 1.3, 1.4, 1.9], "600 K": [1.8, 1.8, 1.8, 2.4], "900 K": [2.4, 2.4, 2.5, 3.0]}, "seebeck_mass_in_electron_masses": {"300 K": [2.0, 2.0, 2.0, 2.3], "600 K": [2.2, 2.2, 2.2, 2.5], "900 K": [2.4, 2.4, 2.4, 2.5]}, "highest_power_factor_over_relaxation_time_1e10_W_per_m_K2_s": {"300 K": 8.0, "600 K": 20, "900 K": 29}, "doping_at_that_power_factor_per_cm3": {"300 K": 2e+20, "600 K": 7e+20, "900 K": 1e+21}, "seebeck_coefficient_at_that_power_factor_microvolt_per_K": {"300 K": 144, "600 K": 149, "900 K": 174}, "gap_of_these_bands_eV": 3.08}, "structure": {"cell": {"a": 5.869, "b": 8.224, "c": 7.514, "beta": 112.92}, "sites": [["Bi", "4e", 0.0239, 0.1822, 0.3624], ["Bi", "4e", 0.4588, 0.5418, 0.723], ["O", "4e", 0.2321, 0.5287, 0.991], ["O", "4e", 0.265, 0.5478, 0.373], ["O", "4e", 0.2771, 0.1964, 0.2086]], "relaxed_in": "r²SCAN", "starting_structure": "a measured one from the Crystallography Open Database"}, "ground_state": {"method": "r²SCAN", "program": "dft", "energy_above_hull_meV_per_atom": 0, "magnetic_order": "none"}, "notes_on_the_results": {"notes": ["The bands are r²SCAN's, corrected by a fit to HSE06's own levels at 37 k-points. Near the edges the fit misses a point that is left out of it by about 5 meV, on average.", "The bands have a gap of 3.08 eV, against a gap of 2.49 eV in r²SCAN with spin–orbit coupling.", "Within 0.3 eV of their top, the valence bands have maxima at a point near k = (0.14, 0, −0.51) (2 valleys), at a point near k = (0.07, 0, 0.43) (2 valleys, 0.26 eV lower) and at the zone-boundary point k = (0, 0.5, 0.5) (one valley, 0.29 eV lower). Here k is in the reciprocal axes of the conventional cell. Valleys with a barrier of under 15 meV between them count as one. Where two bands cross, the interpolation can make the crossing look like a valley.", "The sums count the calculated bands' states within 1.2 eV of the band edges, with BoltzTraP2's limit on the Fermi function's argument (fd._FD_XMAX) set to 60. For the second set, our script finds the mean squared velocity at each energy in bins of 0.005 meV, on up to eight randomly shifted k-meshes.", "BoltzTraP2 interpolated the bands from 757 k-points that symmetry leaves distinct, and misses further points near the edges by about 2 meV. The crystal's lattice planes lie up to 8.2 Å apart, so each k-point near a band edge was put on a line of 16 across the zone, at right angles to those planes. As a check, the sums were repeated with lines of half as many, and with a Fourier series that is smoother from one line to the next, each time with other random shifts. That changes the given tables of Seebeck coefficients and conductivities by 2% or less, with a coefficient's size taken as at least 86 μV/K and at most 500.", "The highest power factor is sought among the dopings of 10¹⁷ to 10²¹ per cm³ that give the coefficient the carriers' own sign, and leave the Fermi level within 0.5 eV of the gap. At 900 K it is still rising at one of those limits.", "The remaining notes are on the crystal's structure and ground state.", "Without spin–orbit coupling, a wide gap in r²SCAN of an oxide of Bi is typically within about 10% of the measured edge of absorption."]}, "run_times": {"this_property": ["r²SCAN+SOC single point with band energies, 15 runs (20 atoms, 36 k-points): from 21 s (bands at 7 k-points) to 3.1 min (bands at 74 k-points) on 16 vCPUs, summing to 19 min.", "Gaussian-process model of a hybrid's correction to the bands, 3 runs: 2 to 3 s each on 4 vCPUs (AMD EPYC), summing to 8 s.", "HSE06+SOC single point with band energies, 3 runs (20 atoms, 12 k-points, light settings): from 1.7 min (bands at 9 k-points) to 2.3 min (bands at 12 k-points) on 32 vCPUs (AMD EPYC), summing to 5.8 min.", "BoltzTraP2, band interpolation and Boltzmann transport, 3 runs (20 atoms, 12 bands): from 17 s (509 irreducible k-points) to 21 s (757 irreducible k-points) on 4 vCPUs (AMD EPYC), summing to 57 s.", "BoltzTraP2, band interpolation and search for valleys (20 atoms, 12 bands, 318 irreducible k-points): 4 s on 4 vCPUs (AMD EPYC).", "Together these used 8.1 vCPU-hours."]}}